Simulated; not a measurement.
{"subject": "a clean grain boundary", "material": "Cu (fcc)", "boundary": "Σ3 (110)/(114)[1-10] asymmetric tilt boundary", "method": "Plane-wave PAW DFT in our DFT code, at 0 K, without vibrations or spin–orbit coupling. The cell is a periodic bicrystal of 60 atoms, with two equivalent boundaries about 13 Å apart. r²SCAN relaxed its atoms (to 0.01 eV/Å, from a shaken start in place of the program's test for saddles) and its third vector, with the other two held at r²SCAN's bulk lattice. The boundary's energy is the bicrystal's excess over the perfect crystal, on the same k-points in the plane. The work of separation is the energy to part one boundary into two faces in the same repeat, so it has no plastic work and no larger reconstruction. The faces are as the cut leaves them, and may keep part of the boundary. r²SCAN relaxed the faces on a coarser mesh, and their energy is on the bicrystal's. The values in PBEsol and RPBE are single points on r²SCAN's structures, scaled evenly to each method's own bulk volume. The bicrystal's mesh has 120 k-points, a Gaussian smearing of 0.15 eV is extrapolated to none, and the smooth cutoff's middle is 450 eV in r²SCAN, 450 eV in PBEsol and 450 eV in RPBE. The search for lower electronic states was on for these energies.", "search": "Potentials only proposed the structures. 1,031 trials, many with annealing, varied the grains' slide and the boundary's number of atoms, in repeats of up to 2 coincidence cells. Most ran on the learned potential NEP89, and the learned potential PET-MAD ranked the best. The first two searches, which were independent, ended on the same energy. r²SCAN relaxed 2 candidates, and this is the lowest that ended soundly, or the simplest within 0.003 J/m² plus 0.7% of it. The cut is the weakest that the potential found among 48 flat and wavy ones, with the two weakest compared in r²SCAN.", "lab_check": "This sort missed its lab check, of clean boundaries in metals. The median of three of our higher-energy boundaries stood for a polycrystal. The energies were measured hot, and ours are at 0 K. Works of separation are unchecked.", "our_tests": "These are of samples from all our crystals. Of 62 boundaries searched again, about three times as long and from other seeds, 4 fell by 3 to 5% in energy and no other by over 1%. In 30, grains 1.7 times as thick changed the energy by 1.3% on average (at most 6.5%), and the excess volume by 0.03 Å (10% of its mean). Relaxing 13 again, with no symmetry and the program's own tolerances and test for saddles, left 12 within 0.5%, while one grain of the other transformed. On six, VASP's r²SCAN was within 3% of our DFT code's in the work of separation, and in the energy within 4%, or 0.003 J/m² for a twin of 0.02.", "geometry": {"disorientation_deg": 60.0, "lower_grain's_directions": {"x": "[1-10]", "y": "[00-1]"}, "r²SCAN_lattice_constants_A": [3.576, 3.576, 3.576], "in_series": ["the misorientation of the (111) twin, on other planes through [1-10], at 35.3° (the plane's inclination to (111))"]}, "boundary_energy_J_m2": {"r²SCAN": 0.475, "PBEsol": 0.489, "RPBE": 0.384}, "work_of_separation_J_m2": {"r²SCAN": 3.24, "PBEsol": 3.41, "RPBE": 2.3}, "agreement": "The methods agree on the sign of the boundary's energy, and span 22% of r²SCAN's value. The methods agree on the sign of the work of separation, and span 34% of r²SCAN's value.", "r²SCAN_form": {"about": "A bond joins atoms within 3.05 Å. An atom is disturbed if its nearest shells, of twelve or more atoms, lie, as a root mean square, over a tenth of the shortest bond from their places in either grain. A hole's radius is the distance from its middle to the nearest nucleus. Counts are for one boundary.", "excess_volume_A3_per_A2": 0.12, "repeat_in_coincidence_cells": 1, "repeat's_area_A2": 27.1, "the_boundary's_plane_is": "no mirror or glide plane", "disturbed_atoms_per_nm2": 29.5, "net_bonds_missing_per_nm2": 3.7, "bonds_cut_in_separation_per_nm2": 62.7, "shortest_distances_A": {"bicrystal": {"Cu–Cu": 2.42}, "bulk": {"Cu–Cu": 2.53}}, "roomiest_hole's_radius_A": {"bicrystal": 1.9, "bulk": 1.79}}, "r²SCAN_sites": {"about": "The 12 most disturbed of the boundary's unlike sites, and then the bulk's.", "columns": ["element", "height_over_the_boundary_A", "in_each_repeat", "bonds", "shortest_bond_A", "mean_bond_A", "voronoi_volume_A3", "bader_charge_e"], "rows": [["Cu", 0.63, 1, 12, 2.44, 2.51, 11.2, -0.02], ["Cu", 0.88, 1, 11, 2.42, 2.53, 11.9, 0.0], ["Cu", -0.51, 1, 11, 2.42, 2.52, 11.7, 0.0], ["Cu", 1.92, 1, 11, 2.44, 2.48, 11.3, -0.01], ["Cu", -0.63, 1, 12, 2.43, 2.53, 11.2, -0.02], ["Cu", -1.4, 1, 13, 2.53, 2.64, 12.5, 0.02], ["Cu", -0.13, 1, 13, 2.44, 2.64, 12.4, 0.03], ["Cu", -1.84, 1, 11, 2.43, 2.48, 11.2, -0.03], ["Cu", -2.92, 1, 12, 2.46, 2.55, 11.7, -0.01], ["Cu", 1.24, 1, 12, 2.46, 2.57, 11.9, 0.02], ["Cu", -2.94, 1, 12, 2.44, 2.56, 11.9, 0.02], ["Cu", 2.6, 1, 12, 2.48, 2.54, 11.6, 0.01], ["Cu", "bulk", null, 12, 2.53, 2.53, 11.4, 0.0]]}, "r²SCAN_structure": {"about": "The relaxed bicrystal, in Cartesian Å. One boundary lies at z = 12.76, and the other at about 0.", "cell": [[2.528, 0.0, 0.0], [0.0, 10.727, 0.0], [0.0, 3.767, 25.521]], "atoms": ["Cu 1.90 3.97 0.57", "Cu 1.90 8.17 0.95", "Cu 1.90 1.04 1.07", "Cu 0.63 6.11 1.84", "Cu 0.63 9.89 2.27", "Cu 0.63 2.73 2.28", "Cu 1.90 4.53 3.36", "Cu 1.90 7.95 3.37", "Cu 1.90 0.92 3.54", "Cu 0.63 6.24 4.65", "Cu 0.63 9.79 4.72", "Cu 0.63 2.74 4.75", "Cu 1.90 8.00 5.94", "Cu 1.90 4.50 5.97", "Cu 1.90 0.91 5.99", "Cu 0.63 9.82 7.21", "Cu 0.63 6.23 7.23", "Cu 0.63 2.73 7.26", "Cu 1.90 7.98 8.45", "Cu 1.90 11.67 8.48", "Cu 1.90 4.49 8.55", "Cu 0.63 9.80 9.66", "Cu 0.63 2.77 9.83", "Cu 0.63 6.19 9.84", "Cu 1.90 8.00 10.92", "Cu 1.90 11.56 10.93", "Cu 1.90 4.62 11.36", "Cu 0.63 9.69 12.13", "Cu 0.63 2.55 12.25", "Cu 0.63 6.76 12.63", "Cu 1.90 11.35 13.40", "Cu 0.63 4.54 13.64", "Cu 1.90 8.67 14.00", "Cu 0.63 2.27 14.68", "Cu 1.90 6.36 14.85", "Cu 0.63 10.48 15.36", "Cu 1.90 4.05 15.80", "Cu 0.63 8.14 16.16", "Cu 1.90 12.28 16.68", "Cu 0.63 5.80 17.02", "Cu 1.90 9.91 17.48", "Cu 0.63 3.38 17.87", "Cu 1.90 7.56 18.30", "Cu 0.63 11.70 18.76", "Cu 1.90 5.17 19.12", "Cu 0.63 9.32 19.60", "Cu 1.90 13.52 19.96", "Cu 0.63 6.94 20.42", "Cu 1.90 11.11 20.85", "Cu 0.63 4.58 21.24", "Cu 1.90 8.69 21.70", "Cu 0.63 12.94 22.04", "Cu 1.90 6.36 22.56", "Cu 0.63 10.45 22.92", "Cu 1.90 4.01 23.36", "Cu 0.63 8.14 23.87", "Cu 1.90 12.22 24.04", "Cu 0.63 5.83 24.72", "Cu 1.90 9.96 25.08", "Cu 0.63 13.88 25.33"]}, "run_times": ["search for the boundary's low forms, on the learned potential NEP89 (in LAMMPS) and the learned potential PET-MAD, 2 runs: 348 to 365 s each on 16 vCPUs (AMD EPYC, Intel Xeon).", "r²SCAN relaxation of the bulk, in our DFT code (1 atoms): 13 s on 16 vCPUs (AMD EPYC).", "r²SCAN relaxation of one form of the boundary, with single points of it and of the perfect crystal, in our DFT code, 2 runs (60 to 63 atoms): 139 to 333 s each on 16 vCPUs (AMD EPYC).", "r²SCAN single points of the bicrystal and the perfect crystal, in our DFT code (60 atoms): 607 s on 16 vCPUs (AMD EPYC).", "search for the weakest cut, on the learned potential PET-MAD (60 atoms): 71 s on 16 vCPUs (AMD EPYC).", "r²SCAN relaxation and single point of the cleaved cell, in our DFT code, 2 runs (60 atoms): 440 to 472 s each on 16 vCPUs (AMD EPYC).", "PBEsol relaxation of the bulk, in our DFT code (1 atoms): 12 s on 16 vCPUs (AMD EPYC).", "PBEsol single points of the bicrystal and the perfect crystal, in our DFT code (60 atoms): 198 s on 16 vCPUs (AMD EPYC).", "PBEsol single point of the cleaved cell, in our DFT code (60 atoms): 218 s on 16 vCPUs (AMD EPYC).", "RPBE relaxation of the bulk, in our DFT code (1 atoms): 13 s on 16 vCPUs (AMD EPYC).", "RPBE single points of the bicrystal and the perfect crystal, in our DFT code (60 atoms): 231 s on 16 vCPUs (AMD EPYC).", "RPBE single point of the cleaved cell, in our DFT code (60 atoms): 237 s on 16 vCPUs (AMD EPYC)."]}